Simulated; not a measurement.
{"formula": "TiTa4W3", "space_group": "Pmmm", "property": "optical response and colour of a metal", "method": {"name": "r²SCAN", "program": "dft", "known_error": "In our tests on 21 metals, its reflectance near 633 nm missed the measured one by 4 percentage points in the median, but by 19 to 28 in copper, TiN and AuAl₂, and in an earlier test by 38 in VN."}, "notes": ["The spectrum is that of independent particles, without local fields or spin–orbit coupling. The free electrons' damping isn't calculated, but taken as 0.1 eV. The transitions between bands are smeared by 0.1 eV, and their lifetimes, which would smooth peaks and dips, are left out.", "A reflectance is a flat surface's at normal incidence, and the colour is that of its mirror reflection in daylight. They and ε are means over polarisations. The film is free-standing and has that mean ε, and the sunlight is AM1.5G. The sphere is far smaller than the wavelength, and a value for a range is a mean over photon energy.", "The lowest plasmon is taken as the first energy at which ε₁ rises through zero with an ε₂ under 2, or under 5 if that zero is sharp. The strongest peak of energy loss can lie far higher. Over 8 eV ε₁ often grazes zero, so the plasmon can be many eV wide, and another zero could have counted. Its energy hasn't been tested against measurement."], "structure": {"cell": {"a": 3.232, "b": 4.577, "c": 9.171}, "sites": [["Ti", "1a", 0, 0, 0], ["Ta", "1f", 0.5, 0.5, 0], ["Ta", "1h", 0.5, 0.5, 0.5], ["Ta", "2s", 0.5, 0, 0.2563], ["W", "1c", 0, 0, 0.5], ["W", "2r", 0, 0.5, 0.2453]], "relaxed_in": "r²SCAN", "starting_structure": "a calculated one from the Alexandria database"}, "values": {"unscreened_plasma_energy_of_free_electrons_eV": 5.83, "least_unscreened_plasma_energy_over_polarisations_eV": 4.73, "polarisation_of_plasmon_and_onset": "along a", "lowest_plasmon_eV": 14.76, "interband_onset_eV": null, "reflectance_percent": {"450 nm": 47, "550 nm": 48, "633 nm": 52, "650 nm": 54}, "permittivity_at_633_nm": {"ε1": -2.3, "ε2": 15}, "interband_ε2": {"0.5 eV": 105, "0.75 eV": 73, "1 eV": 47, "1.25 eV": 23, "1.5 eV": 17, "2 eV": 15, "3 eV": 17, "5 eV": 20}, "plasmonic_quality_−ε1/ε2_at_633_nm": 0.15, "colour_CIELAB": {"L*": 75, "a*": 2, "b*": 1, "C*": 3}, "sunlight_absorbed_by_an_opaque_piece_percent": 36, "daylight_through_a_10_nm_film_percent": 28, "width_of_hyperbolic_range_eV": 0.0, "absorption_of_a_small_sphere_in_water_um2_per_um3": {"400 to 700 nm": 14, "700 to 1350 nm": 4.6}, "mean_interband_ε2_from_800_to_2500_nm": 49}, "ground_state": {"method": "r²SCAN", "program": "dft", "energy_above_hull_meV_per_atom": 22, "magnetic_order": "none"}, "notes_on_the_results": {"notes": ["The free electrons' plasma energy is 5.83 eV (7.1 along a, 5.5 along b and 4.7 along c). The plasmon is given for light polarised along a, where the crystal conducts best. That polarisation's ε₁ first rises through zero at 2.11 eV, but with an ε₂ of 15 that is too damped to count as a plasmon. The lowest zero that is sharp, or has little loss, is the plasmon at 14.76 eV.", "Up to 8 eV, the mean ε₂ of the transitions between bands has a local peak of 20 at 5.0 eV. For light polarised along a, the ε₂ of the transitions between bands is already over 1 at 0.3 eV, the lowest energy that is looked at, so no onset is given. A clear window, in which it stays under 1 just above the plasmon, is looked for only where the plasmon lies under 5 eV.", "At 633 nm, depending on the polarisation, it reflects 54% along a, 51% along b and 52% along c, a contrast of 4 points by the unrounded values.", "The absorption of a small sphere of it in water has no strong, clear peak between 0.5 and 5 eV. The sphere's plasmon needs ε₁ near −3.5 and a small ε₂."]}, "run_times": {"this_property": ["r²SCAN single point with independent-particle optics (8 atoms, 420 k-points, 210-point k-mesh for the optics, 137 bands, k·p interpolation between the k-points): 93 s on 4 vCPUs (AMD EPYC)."]}}